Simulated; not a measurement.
{"series": "Guests put into the same voids of amorphous W₅₀Si₂₀N₃₀, in which only the guest changes", "guest": "La", "host": "amorphous W₅₀Si₂₀N₃₀", "what": "One extra La atom, put in turn into each cell's roomiest void and the roomiest that lies 4.5 Å or more from that, and the lowest way that was found out of the place in which it comes to rest. That can be the site of a host atom, which it has pushed away. These are single hops, often uphill or with neighbours moving too, and not a path across the film.", "method": "Plane-wave PAW DFT in our DFT code, in neutral cells at the host's own lattice, with a Gaussian smearing of 0.1 eV and no vibrational terms. r²SCAN relaxed the atoms to about 0.025 eV/Å, and ran climbing-image elastic bands to 0.06, at the one k-point (¼, ¼, ¼) and without the program's default test that a top has only one unstable direction. Its energies are single points with a search for lower electronic states, on a shifted 2×2×2 mesh, with a smooth cutoff centred on 510 eV, and are extrapolated to no smearing. PBEsol and RPBE have the same structures, scaled to the host's volume in that functional, with no relaxation or search of their own, so a very low barrier can come out negative. They start from r²SCAN's state, or for a foreign guest from V to Ni afresh, with a moment on it.", "search": "The learned potential PET-MAD-S 1.6 let the guest fall, up to six times, to any lower state that it found within 2 Å or behind a barrier under 0.3 eV. It then pulled it in up to 16 directions until it rested in a well 2 Å or more away, and relaxed up to six of those paths. r²SCAN ran up to four of the lowest. From r²SCAN's start, another learned potential then made bands to up to 32 points around the guest, and r²SCAN ran up to three of the lowest. Where r²SCAN met a lower start, both searches proposed again from there, for up to six rounds in all. r²SCAN's lowest band from the last start that moves the guest 1.8 Å or more is given, with any that ends in a well preferred.", "definitions": "The solution energy is the cell's with the guest, less the host's and that of an atom of the guest's element. Where the host relaxed to a lower state once the guest was taken out, that state is the reference (host_settled_by_eV). The barrier is the path's top over its start, and the top over the element is the sum of those two. Any settling of the glass along the path counts in its top and end. An element's reference is its crystal, relaxed in each functional: double hexagonal close-packed La. A rate is (kT/h) exp(−barrier/kT), with that prefactor assumed, for a guest that is already at the start. It ignores the hop back, and so is no rate of diffusion. Neighbours lie within 0.45 Å of the sum of the two covalent radii. Charges and volumes are Bader's, and are null where the program warned of unstable basins at or beside the guest, and for Be, whose charges proved erratic. Moments are Hirshfeld's, and in a host that is otherwise no magnet a small one on the cell alone may be an artefact. atoms_near lists those within 3.6 Å of the guest, by their x, y and z from it in Å. band is at the one k-point, and gives each image's distance of the guest from its start in Å, and its energy in eV. Of the other bands, an unfinished one was usually stopped as too high, so its top is no saddle, and one to no well ends under 0.05 eV below its top. band's_warnings are the program's own codes. estimated_change_at_a_relaxed_volume_eV comes from the pressures and the bulk modulus, and isn't included in any value.", "lab_check": "This missed its check. It rests on three loose measurements of Cu's activation energy, with a mark of 25% on average. The last probably includes the energy of solution, and our mean top over the element is 58% under it. We found no value that we could use for amorphous Ta–N, Ta–Si–N, Ti–Si–N, W–N or a carbide. In 32 scored cases in metallic glasses the same barrier was on average 53% off, and too low in all. So these single hops' barriers and rates shouldn't be taken for those of long-range diffusion. No solution energy was checked.", "known_errors": "Sites differ, so in nitrides and carbides a case's mean solution energy has a standard error of about 0.24 eV (34% of its typical size), and its mean barrier one of 0.23 eV (18%). In other hosts those are 0.16 eV (26%) and 0.18 eV (16%). A missed path leaves a barrier too high, and a missed site leaves a solution energy too high and usually its barrier too low. A settling of the glass that no run exposed counts as binding, and leaves a solution energy too low. The later rounds of the search lowered the first round's top by over 0.1 eV in 161 of 791 voids. In 5% of hops the motion across the top is chiefly the host's, so the barrier of the guest's own step may differ. In 15 cases, a search twice as hard from another seed moved 90 solution energies by a mean of 0.24 eV (31% of their mean size): 22 down and 14 up by over 0.1 eV, and at worst by 2.0. It moved 88 barriers by a mean of 0.29 eV (22% of their mean size): 22 down and 24 up by over 0.1 eV, and at worst by 2.5. It moved those 15 cases' mean barriers by a mean of 0.16 eV (12% of their mean size). Going from the one k-point to the mesh moved 1309 barriers of voids and vacancies by a mean of 0.05 eV (5% of their mean size), and a 3×3×3 mesh then moved 16 voids' barriers by a mean of 0.02 eV (1% of their mean size). VASP's r²SCAN, on the same structures, differed from 23 barriers by a mean of 0.005 eV (0.5% of their mean size). The test of a top's order left 13 voids' barriers unchanged, 12 of them in metallic glasses. Three more, in trial cells of nitrides, gave no comparison, as the repeat found a lower start. No larger cell was tried.", "note": "These cells have only 0.4 to 0.9 N beside each Si, against 2.2 to 3.2 in our W–Si–N glasses with more N. So fast a quench may leave too few Si–N bonds, and the effect on these values is untested.", "the_host": {"cells": "3 periodic cells with no surface, chosen from four or five for a low energy and no strong Bragg peak, though so small a cell can be partly ordered or demixed. Learned potentials quenched them from the melt (NEP89, under 1 GPa, at about 8 and 30 K/ps; PET-MAD-S 1.6 at about 200 K/ps), with springs to keep hot anions from pairing. The learned PET-MAD-S 1.6 annealed each briefly and kept whichever of 340 or more local disturbances, swaps of unlike atoms among them, lowered it, and r²SCAN relaxed it to about zero stress. Such a glass can still settle further, and a deposited film can be more porous, less pure or crystalline.", "atoms_in_a_cell": {"N": 33, "Si": 22, "W": 55}, "in_r²SCAN_without_spin": {"density_g_cm3": 13.04, "one_cell's_rough_bulk_modulus_GPa": 250, "states_at_the_Fermi_level_per_eV_and_atom": 0.35, "mean_Bader_charges_e": {"N": -1.6, "Si": 0.22, "W": 0.87}}}, "over_the_voids": {"solution_energy_eV": {"count": 6, "mean": {"r²SCAN": -1.39, "PBEsol": -1.56, "RPBE": -1.11}, "r²SCAN's_range": [-3.63, 0.71], "r²SCAN's_standard_error": 0.65, "methods'_agreement_beyond_0.05_eV": {"on_each_member's_sign": {"agree": 4, "disagree": 1, "too_close_to_tell": 1}, "on_each_pair's_order": {"agree": 15, "disagree": 0}}}, "barrier_eV": {"count": 5, "mean": {"r²SCAN": 3.23, "PBEsol": 3.11, "RPBE": 2.87}, "r²SCAN's_range": [2.03, 5.33], "r²SCAN's_standard_error": 0.6, "methods'_agreement_beyond_0.05_eV": {"on_each_member's_sign": {"agree": 5, "disagree": 0}, "on_each_pair's_order": {"agree": 9, "disagree": 1}}}, "top_over_the_element_eV": {"count": 5, "mean": {"r²SCAN": 1.57, "PBEsol": 1.26, "RPBE": 1.46}, "r²SCAN's_range": [0.24, 2.74], "r²SCAN's_standard_error": 0.43, "methods'_agreement_beyond_0.05_eV": {"on_each_member's_sign": {"agree": 4, "disagree": 1}, "on_each_pair's_order": {"agree": 9, "disagree": 1}}}}, "voids": [{"cell": 1, "doubts": ["Some of these results are doubtful; see the notes after them."], "solution_energy_eV": {"r²SCAN": 0.71, "PBEsol": 0.04, "RPBE": 0.65}, "barrier_eV": {"r²SCAN": 2.03, "PBEsol": 2.29, "RPBE": 1.89}, "top_over_the_element_eV": {"r²SCAN": 2.74, "PBEsol": 2.33, "RPBE": 2.54}, "end_over_start_eV": {"r²SCAN": 0.9, "PBEsol": 1.16, "RPBE": 0.75}, "log10_of_the_hop's_rate_per_s": {"100 °C": {"r²SCAN": -14.5, "PBEsol": -18.1, "RPBE": -12.6, "spread": 5.5}, "400 °C": {"r²SCAN": -2.1, "PBEsol": -4.0, "RPBE": -1.0, "spread": 3.0}}, "in_r²SCAN": {"start's_distance_from_the_void_Å": 0.7, "at_the_start": {"neighbours": {"N": {"count": 3, "shortest_Å": 2.42, "mean_Å": 2.63}, "Si": {"count": 4, "shortest_Å": 2.73, "mean_Å": 2.98}, "W": {"count": 12, "shortest_Å": 3.0, "mean_Å": 3.34}}, "charge_e": 1.31, "volume_Å³": 17.2, "moment_μB": 0.0, "atoms_near": "N 0.43 -2.31 -0.55; N 0.79 -0.86 2.19; Si -2.32 1.32 -0.59; Si 0.57 2.18 1.64; Si 1.32 1.13 -2.30; N 2.91 -0.51 0.38; W -1.51 0.03 -2.59; W 1.77 -2.21 1.03; W -1.37 -2.68 0.58; W 2.70 1.49 -0.15; W 0.56 -1.68 -2.63; W -0.94 -0.37 3.04; W 2.25 0.49 2.53; W -2.11 1.89 2.00; Si -2.68 -1.79 -1.42; W 2.98 -1.07 -1.66"}, "host_atoms_displaced_over_1_Å_at_the_start": {"Si": 1, "W": 1}, "rise_in_the_cell's_pressure_on_insertion_GPa": 3.4, "estimated_change_at_a_relaxed_volume_eV": {"solution_energy": -0.19, "barrier": -0.39}, "at_the_top": {"neighbours": {"N": {"count": 3, "shortest_Å": 2.47, "mean_Å": 2.64}, "Si": {"count": 3, "shortest_Å": 2.72, "mean_Å": 2.82}, "W": {"count": 13, "shortest_Å": 2.94, "mean_Å": 3.44}}, "charge_e": 1.32, "volume_Å³": 18.0, "moment_μB": 0.0, "atoms_near": "N 0.54 -1.20 2.09; N 0.24 -2.46 -0.48; Si -2.44 0.99 -0.69; Si 1.08 0.47 -2.55; Si 0.13 1.65 2.40; N 2.77 -0.90 0.21; W 2.70 1.05 -0.47; W -1.62 -0.35 -2.64; W 1.62 -2.50 1.04; W -1.22 -0.78 2.82; W 2.16 0.01 2.33; W -1.68 -2.79 0.32; W 0.24 -2.18 -2.49; W -2.33 1.54 1.85"}, "moving_most_across_the_top": "Si, 4.4 Å from the guest", "at_the_end": {"neighbours": {"N": {"count": 2, "shortest_Å": 2.54, "mean_Å": 2.57}, "Si": {"count": 5, "shortest_Å": 2.76, "mean_Å": 3.0}, "W": {"count": 10, "shortest_Å": 3.0, "mean_Å": 3.32}}, "charge_e": 1.29, "volume_Å³": 17.9, "moment_μB": 0.0}, "jump_Å": 2.13, "neighbours_left_behind": 8, "other_atoms_that_moved_over_1_Å": ["W 1.7", "N 1.4", "N 1.2", "Si 1.2", "W 1.1", "Si 1.1", "N 1.0"], "band": [[0.0, 0.0], [0.4, 0.73], [0.4], [0.3, 0.07], [0.4, 0.72], [1.6, 1.48], [2.1, 0.75]], "band_ended_unconverged_with_forces_eV_Å": {"at_its_top": 0.011, "largest": 0.158}, "other_bands'_tops_eV": ["2.36", "2.45"], "moved_with_spin": false, "rise_in_the_cell's_pressure_from_start_to_top_GPa": 2.44}, "notes_on_the_results": {"doubts": ["The motion across the top is chiefly that of other atoms, so the barrier of the hopping atom's own step may differ."]}}, {"cell": 1, "doubts": ["Some of these results are doubtful; see the notes after them."], "solution_energy_eV": {"r²SCAN": -3.63, "PBEsol": -3.73, "RPBE": -3.1}, "barrier_eV": {"r²SCAN": 5.33, "PBEsol": 5.12, "RPBE": 4.97}, "top_over_the_element_eV": {"r²SCAN": 1.7, "PBEsol": 1.39, "RPBE": 1.86}, "end_over_start_eV": {"r²SCAN": 5.34, "PBEsol": 5.09, "RPBE": 4.96}, "log10_of_the_hop's_rate_per_s": {"100 °C": {"r²SCAN": -59.1, "PBEsol": -56.2, "RPBE": -54.2, "spread": 4.9}, "400 °C": {"r²SCAN": -26.8, "PBEsol": -25.2, "RPBE": -24.0, "spread": 2.8}}, "in_r²SCAN": {"start's_distance_from_the_void_Å": 0.8, "at_the_start": {"neighbours": {"N": {"count": 6, "shortest_Å": 2.49, "mean_Å": 2.59}, "Si": {"count": 3, "shortest_Å": 3.16, "mean_Å": 3.36}, "W": {"count": 9, "shortest_Å": 3.14, "mean_Å": 3.46}}, "charge_e": 1.78, "volume_Å³": 18.4, "moment_μB": 0.0, "atoms_near": "N 1.64 -1.61 -0.95; N 0.18 2.30 -0.95; N -2.21 0.11 1.27; N -1.97 0.68 -1.48; N 2.42 0.92 0.09; N 0.91 -1.61 2.18; W 1.53 2.65 0.68; W -1.13 -1.95 2.19; Si -2.43 -0.97 -1.77; W -0.46 1.50 -2.78; W 0.42 -3.15 -1.26; Si -1.18 3.22 -0.27; W 3.32 -0.67 -0.64; Si 0.06 2.31 2.60; W 1.94 -2.76 0.86; W -3.20 1.64 0.07"}, "host_atoms_displaced_over_1_Å_at_the_start": {"N": 7, "Si": 4, "W": 1}, "rise_in_the_cell's_pressure_on_insertion_GPa": 3.0, "estimated_change_at_a_relaxed_volume_eV": {"solution_energy": -0.14, "barrier": -0.27}, "at_the_top": {"neighbours": {"N": {"count": 5, "shortest_Å": 2.46, "mean_Å": 2.8}, "Si": {"count": 3, "shortest_Å": 2.76, "mean_Å": 3.02}, "W": {"count": 8, "shortest_Å": 2.63, "mean_Å": 3.27}}, "charge_e": 1.34, "volume_Å³": 19.3, "moment_μB": 0.0, "atoms_near": "N 0.83 -2.20 0.71; W -1.70 -1.62 -1.17; N 1.83 0.92 -1.75; Si -0.39 2.65 0.66; N -1.90 1.77 1.16; N -2.72 0.19 -0.93; Si -0.18 0.10 3.03; N -1.83 -0.29 2.51; W 0.96 2.69 -1.36; W 2.72 -1.38 1.11; Si 0.42 -2.12 2.44; W 3.12 1.04 -0.16; W -3.16 -0.04 1.04; W 1.44 -2.78 -1.14; W 1.79 2.21 1.92"}, "moving_most_across_the_top": "the guest", "at_the_end": {"neighbours": {"N": {"count": 5, "shortest_Å": 2.45, "mean_Å": 2.81}, "Si": {"count": 3, "shortest_Å": 2.76, "mean_Å": 3.01}, "W": {"count": 8, "shortest_Å": 2.63, "mean_Å": 3.26}}, "charge_e": 1.32, "volume_Å³": 19.3, "moment_μB": 0.0}, "jump_Å": 2.08, "neighbours_left_behind": 10, "other_atoms_that_moved_over_1_Å": ["W 1.4", "Si 1.2"], "band": [[0.0, 0.0], [0.1, 0.66], [0.3, 1.3], [0.5, 1.62], [0.6, 2.64], [0.6, 3.08], [1.0, 3.59], [1.2, 4.76], [1.6, 5.19], [2.0, 5.3], [2.1, 5.28]], "moved_with_spin": false, "rise_in_the_cell's_pressure_from_start_to_top_GPa": 2.0}, "notes_on_the_results": {"doubts": ["The end lies under 0.05 eV below the top, on the band or in the single points, so the guest may fall straight back."]}}, {"cell": 2, "solution_energy_eV": {"r²SCAN": -1.85, "PBEsol": -2.01, "RPBE": -1.45}, "barrier_eV": {"r²SCAN": 2.09, "PBEsol": 1.95, "RPBE": 1.85}, "top_over_the_element_eV": {"r²SCAN": 0.24, "PBEsol": -0.06, "RPBE": 0.4}, "end_over_start_eV": {"r²SCAN": 1.09, "PBEsol": 0.95, "RPBE": 1.12}, "log10_of_the_hop's_rate_per_s": {"100 °C": {"r²SCAN": -15.4, "PBEsol": -13.4, "RPBE": -12.1, "spread": 3.3}, "400 °C": {"r²SCAN": -2.5, "PBEsol": -1.4, "RPBE": -0.7, "spread": 1.8}}, "in_r²SCAN": {"start's_distance_from_the_void_Å": 1.5, "at_the_start": {"neighbours": {"N": {"count": 4, "shortest_Å": 2.3, "mean_Å": 2.61}, "Si": {"count": 3, "shortest_Å": 3.19, "mean_Å": 3.23}, "W": {"count": 10, "shortest_Å": 2.94, "mean_Å": 3.48}}, "charge_e": 1.61, "volume_Å³": 19.5, "moment_μB": 0.0, "atoms_near": "N 2.05 0.93 -0.47; N -0.35 -2.25 1.04; N -2.32 -1.07 -1.18; N -2.41 0.22 1.45; W -2.13 1.05 -1.74; W -2.31 -1.75 1.02; W 2.99 -0.39 0.81; Si -0.03 0.67 -3.12; Si 0.60 2.90 1.29; Si -1.48 2.91 0.06; W 1.75 -2.59 0.97; W -1.60 1.86 2.36"}, "host_atoms_displaced_over_1_Å_at_the_start": {"N": 4, "W": 2}, "rise_in_the_cell's_pressure_on_insertion_GPa": 3.4, "estimated_change_at_a_relaxed_volume_eV": {"solution_energy": -0.22, "barrier": -0.01}, "at_the_top": {"neighbours": {"N": {"count": 3, "shortest_Å": 2.29, "mean_Å": 2.69}, "Si": {"count": 3, "shortest_Å": 2.86, "mean_Å": 3.12}, "W": {"count": 9, "shortest_Å": 2.72, "mean_Å": 3.44}}, "charge_e": 1.43, "volume_Å³": 20.4, "moment_μB": 0.0, "atoms_near": "N 2.09 0.33 -0.86; N -2.07 -0.69 1.43; W -1.86 -0.15 -1.98; Si 1.16 0.07 2.61; Si 1.57 2.29 1.31; N 0.03 -3.04 0.89; W 3.00 -0.82 0.61; W -0.02 1.98 -2.49; W -1.33 0.75 2.84; W -1.84 -2.64 0.86; N -2.24 -2.13 -1.28; Si 0.23 -0.39 -3.41"}, "moving_most_across_the_top": "the guest", "at_the_end": {"neighbours": {"N": {"count": 4, "shortest_Å": 2.59, "mean_Å": 2.73}, "Si": {"count": 2, "shortest_Å": 3.06, "mean_Å": 3.09}, "W": {"count": 12, "shortest_Å": 2.88, "mean_Å": 3.51}}, "charge_e": 1.43, "volume_Å³": 19.6, "moment_μB": 0.0}, "jump_Å": 2.39, "neighbours_left_behind": 7, "other_atoms_that_moved_over_1_Å": ["Si 3.3", "Si 2.4", "W 1.2", "Si 1.2", "N 1.1", "W 1.1", "N 1.0"], "band": [[0.0, 0.0], [0.8, 0.62], [0.8, 0.96], [0.8, 0.85], [0.7, 0.91], [0.9, 1.07], [0.7, 1.44], [0.3, 1.67], [1.1, 2.12], [2.0, 1.61], [2.4, 1.02]], "other_bands'_tops_eV": ["2.70 (to no well)", "2.66 (unfinished)"], "moved_with_spin": false, "rise_in_the_cell's_pressure_from_start_to_top_GPa": 0.06}}, {"cell": 2, "solution_energy_eV": {"r²SCAN": -2.46, "PBEsol": -2.33, "RPBE": -2.04}, "barrier_eV": {"r²SCAN": 3.48, "PBEsol": 3.17, "RPBE": 2.86}, "top_over_the_element_eV": {"r²SCAN": 1.01, "PBEsol": 0.85, "RPBE": 0.82}, "end_over_start_eV": {"r²SCAN": 2.97, "PBEsol": 2.68, "RPBE": 2.49}, "log10_of_the_hop's_rate_per_s": {"100 °C": {"r²SCAN": -34.1, "PBEsol": -30.0, "RPBE": -25.7, "spread": 8.4}, "400 °C": {"r²SCAN": -12.9, "PBEsol": -10.6, "RPBE": -8.2, "spread": 4.7}}, "in_r²SCAN": {"start's_distance_from_the_void_Å": 3.1, "at_the_start": {"neighbours": {"N": {"count": 6, "shortest_Å": 2.36, "mean_Å": 2.82}, "Si": {"count": 1, "shortest_Å": 3.05, "mean_Å": 3.05}, "W": {"count": 11, "shortest_Å": 3.21, "mean_Å": 3.49}}, "charge_e": 1.7, "volume_Å³": 19.3, "moment_μB": 0.0, "atoms_near": "N 1.86 1.04 1.00; N 0.21 1.95 -1.78; N 2.38 -0.45 -1.53; N 1.49 -2.41 0.48; N -1.36 2.61 0.58; Si -2.88 0.06 0.98; N -0.08 1.29 2.90; W -2.81 -0.07 -1.57; W 1.46 -2.28 -1.75; W -1.29 -0.41 2.97; W 3.27 0.08 0.13; W -1.62 2.50 -1.43; W -0.94 -2.09 -2.56; W 1.80 0.37 2.95; W 2.07 1.49 -2.37"}, "host_atoms_displaced_over_1_Å_at_the_start": {"N": 4, "Si": 2, "W": 9}, "rise_in_the_cell's_pressure_on_insertion_GPa": 3.9, "estimated_change_at_a_relaxed_volume_eV": {"solution_energy": -0.28, "barrier": -0.37}, "at_the_top": {"neighbours": {"N": {"count": 4, "shortest_Å": 2.57, "mean_Å": 2.84}, "Si": {"count": 1, "shortest_Å": 3.31, "mean_Å": 3.31}, "W": {"count": 10, "shortest_Å": 2.92, "mean_Å": 3.44}}, "charge_e": 1.5, "volume_Å³": 21.3, "moment_μB": 0.0, "atoms_near": "N 2.50 0.44 0.44; N 0.49 2.65 0.22; W -2.72 0.96 0.44; N -0.36 1.65 -2.38; W 2.48 -1.50 0.81; W -0.65 -1.13 -2.86; N -1.19 -2.56 1.42; W 1.51 0.94 -2.70; N -0.83 -2.73 -1.54; Si -2.56 -1.41 1.56; W 2.36 2.31 -0.41; N -2.36 2.39 -0.92; W -1.23 3.20 0.69; W -2.36 0.93 -2.45"}, "moving_most_across_the_top": "N, 2.9 Å from the guest", "at_the_end": {"neighbours": {"N": {"count": 4, "shortest_Å": 2.47, "mean_Å": 2.73}, "Si": {"count": 2, "shortest_Å": 3.24, "mean_Å": 3.41}, "W": {"count": 11, "shortest_Å": 2.85, "mean_Å": 3.56}}, "charge_e": 1.56, "volume_Å³": 21.0, "moment_μB": 0.0}, "jump_Å": 2.21, "neighbours_left_behind": 8, "other_atoms_that_moved_over_1_Å": ["W 2.4", "Si 1.9", "W 1.5", "N 1.0"], "band": [[0.0, 0.0], [0.1, 0.29], [0.2, 1.0], [0.3, 1.96], [0.3, 1.78], [0.3, 1.81], [0.3, 1.68], [0.4, 2.28], [1.7, 3.19], [2.2, 3.48], [2.2, 3.04]], "proposed_paths_that_gave_no_band": 1, "moved_with_spin": false, "rise_in_the_cell's_pressure_from_start_to_top_GPa": 2.05}}, {"cell": 3, "doubts": ["Some of these results are doubtful; see the notes after them."], "solution_energy_eV": {"r²SCAN": -1.07, "PBEsol": -1.2, "RPBE": -1.08}, "barrier_eV": {"r²SCAN": 3.2, "PBEsol": 3.01, "RPBE": 2.78}, "top_over_the_element_eV": {"r²SCAN": 2.13, "PBEsol": 1.81, "RPBE": 1.7}, "end_over_start_eV": {"r²SCAN": 1.58, "PBEsol": 1.52, "RPBE": 1.48}, "log10_of_the_hop's_rate_per_s": {"100 °C": {"r²SCAN": -30.4, "PBEsol": -27.8, "RPBE": -24.6, "spread": 5.8}, "400 °C": {"r²SCAN": -10.8, "PBEsol": -9.4, "RPBE": -7.6, "spread": 3.2}}, "in_r²SCAN": {"start's_distance_from_the_void_Å": 0.9, "at_the_start": {"neighbours": {"N": {"count": 4, "shortest_Å": 2.47, "mean_Å": 2.58}, "Si": {"count": 4, "shortest_Å": 2.95, "mean_Å": 3.13}, "W": {"count": 11, "shortest_Å": 2.96, "mean_Å": 3.49}}, "charge_e": 1.51, "volume_Å³": 18.2, "moment_μB": 0.0, "atoms_near": "N 1.18 -2.03 0.76; N 1.94 0.87 1.49; N -0.84 -1.37 -2.06; N 1.33 -0.15 -2.30; Si -1.35 1.66 2.04; W 1.55 1.92 -1.64; Si -1.48 2.17 -1.51; Si -2.33 -1.60 -1.09; W -0.60 0.43 -3.08; W 0.03 -2.28 2.25; W -2.98 -0.43 1.17; W 0.85 0.80 3.03; N -1.66 -1.40 2.50; W 3.28 1.13 0.01; W 1.03 -2.20 -2.50; Si 2.75 -1.57 1.49"}, "host_atoms_displaced_over_1_Å_at_the_start": {"N": 6, "Si": 3, "W": 2}, "rise_in_the_cell's_pressure_on_insertion_GPa": 6.2, "estimated_change_at_a_relaxed_volume_eV": {"solution_energy": -0.73, "barrier": -0.18}, "at_the_top": {"neighbours": {"N": {"count": 6, "shortest_Å": 2.35, "mean_Å": 2.61}, "Si": {"count": 2, "shortest_Å": 3.06, "mean_Å": 3.15}, "W": {"count": 11, "shortest_Å": 3.01, "mean_Å": 3.42}}, "charge_e": 1.65, "volume_Å³": 17.6, "moment_μB": 0.0, "atoms_near": "N -0.74 -2.15 0.57; N 0.89 1.84 1.34; N 2.48 0.15 -0.45; N 0.18 0.78 -2.48; N -1.87 -0.70 -1.95; N 1.90 -2.13 0.83; W 2.13 2.11 -0.26; W -1.43 -1.46 2.22; Si -1.69 2.54 0.31; W -0.06 -1.32 -2.82; W 0.62 -3.13 -0.46; Si -3.08 -0.76 -0.62; W -0.21 2.74 -1.86; W 2.24 0.20 -2.44; W -0.69 1.96 2.71"}, "moving_most_across_the_top": "N, 4.2 Å from the guest", "at_the_end": {"neighbours": {"N": {"count": 6, "shortest_Å": 2.39, "mean_Å": 2.63}, "Si": {"count": 3, "shortest_Å": 2.92, "mean_Å": 3.03}, "W": {"count": 11, "shortest_Å": 3.17, "mean_Å": 3.44}}, "charge_e": 1.67, "volume_Å³": 17.2, "moment_μB": 0.0}, "jump_Å": 4.0, "neighbours_left_behind": 13, "other_atoms_that_moved_over_1_Å": ["Si 3.5", "W 2.1", "Si 1.8", "W 1.0"], "band": [[0.0, 0.0], [0.2, 0.07], [1.4, 2.09], [1.3, 2.11], [1.4, 2.23], [1.6, 3.24], [1.6, 2.07], [2.7, 2.46], [3.5, 2.98], [3.8, 2.44], [4.0, 1.46]], "proposed_paths_that_gave_no_band": 1, "moved_with_spin": false, "rise_in_the_cell's_pressure_from_start_to_top_GPa": 0.76}, "notes_on_the_results": {"doubts": ["The motion across the top is chiefly that of other atoms, so the barrier of the hopping atom's own step may differ."]}}, {"cell": 3, "no_barrier": "The search confirmed no path to another well. That sets no bound on its barrier.", "solution_energy_eV": {"r²SCAN": -0.02, "PBEsol": -0.1, "RPBE": 0.36}, "in_r²SCAN": {"start's_distance_from_the_void_Å": 1.3, "at_the_start": {"neighbours": {"N": {"count": 4, "shortest_Å": 2.39, "mean_Å": 2.7}, "Si": {"count": 3, "shortest_Å": 3.0, "mean_Å": 3.15}, "W": {"count": 13, "shortest_Å": 3.24, "mean_Å": 3.56}}, "charge_e": 1.63, "volume_Å³": 19.3, "moment_μB": 0.0, "atoms_near": "N -1.69 -1.68 -0.18; N -0.43 1.02 2.16; N 2.43 1.58 -0.48; Si 2.03 -0.99 1.97; N 0.42 -3.00 -0.12; Si -1.63 2.65 -0.44; W 1.90 1.18 -2.35; W 0.98 3.10 -0.25; W -0.87 -2.63 -1.75; Si -1.86 -2.32 1.47; W 3.26 -0.42 -0.65; W -1.38 -0.46 3.06; W -0.44 2.15 -2.62; N -3.45 0.66 0.48; W -0.84 2.96 1.86"}, "host_atoms_displaced_over_1_Å_at_the_start": {"N": 1, "Si": 1, "W": 5}, "rise_in_the_cell's_pressure_on_insertion_GPa": 5.08, "estimated_change_at_a_relaxed_volume_eV": {"solution_energy": -0.5}}}], "run_times": ["a search for paths on the learned potential PET-MAD-S 1.6 (111 atoms): 7,861 s on 16 vCPUs (AMD EPYC).", "r²SCAN relaxations and elastic bands in our DFT code, for a guest in a void, 12 runs (111 atoms): 16 to 144 s each on one H100.", "searches for saddles and their ends with a learned potential, and not DFT, 8 runs (111 atoms): 6 to 37 s each on one shared H100.", "a search for paths on the learned potential PET-MAD-S 1.6, 6 runs (111 atoms): 470 to 2,693 s each on 4 vCPUs (AMD EPYC, Intel Xeon).", "searches for lower electronic states, and single points in r²SCAN, PBEsol and RPBE, in our DFT code, 6 runs (111 atoms): 35 to 133 s each on one H100.", "r²SCAN relaxation of an element's crystal in our DFT code (4 atoms): 338 s on 8 vCPUs (AMD EPYC).", "PBEsol relaxation of an element's crystal in our DFT code (4 atoms): 19 s on 8 vCPUs (AMD EPYC).", "RPBE relaxation of an element's crystal in our DFT code (4 atoms): 20 s on 8 vCPUs (AMD EPYC).", "searches for lower electronic states, and single points in r²SCAN, PBEsol and RPBE, in our DFT code, 3 runs (110 atoms): 29 to 40 s each on one H200."]}